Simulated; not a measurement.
{"formula": "TiCuAu4", "space_group": "Pmmm", "property": "relaxed structure and formation energy", "method": {"name": "r²SCAN", "program": "our DFT code", "known_error": "On alloys and other crystals with few anions or none in our tests, it missed measured formation enthalpies by 0.05 eV per atom and volumes by 1.5% on average. Its competing phases and elements may have used any of our builds. Put on one zero, their energies agreed within 0.13 meV per atom in nine of ten, but about one magnetic run in fifty ended in another state."}, "notes": ["A learned potential took the relaxation's first steps, and DFT finished it. No distortion of lower symmetry was looked for, except any that an order of spins or orbitals brings, so the crystal may be unstable against one.", "The values with spin–orbit coupling rest on a further run, with no atom moved and the spins started along c. All the others leave it out. In our tests on six compounds, our DFT code and VASP differed by 0.01 eV per atom on average in the coupling's effect on the formation energy.", "The hull is built from a list of measured and predicted phases of these elements, in the same method. Most of those were relaxed by a learned potential and then loosely by DFT, which in a few left the potential's cell as it was.", "In our tests the cohesive energies of 22 transition metals missed by 0.4 eV per atom on average, and a compound carries its elements' errors in proportion.", "The states at the Fermi level are averaged over about 0.1 eV.", "A label such as Au1 counts that element's sites, in the structure's order.", "The formation energy is relative to ω-Ti (lower in r²SCAN than its usual form), fcc Cu and fcc Au.", "Our list of phases has no other structure of this formula, so none was compared.", "r²SCAN can give a metal moments that are too large, or that the real one lacks, and can choose the wrong order."], "caution": "Some of these results are doubtful; see the notes after them.", "values": {"formation_energy_eV_per_atom": -0.21, "energy_above_hull_meV_per_atom": 57, "cohesive_energy_eV_per_atom": 3.92, "band_gap_eV": 0.0, "states_at_fermi_level_per_eV_per_atom": 0.51, "unenhanced_sommerfeld_coefficient_mJ_per_K2_per_mol_of_atoms": 1.19, "density_g_per_cm3": 15.21, "volume_Å3_per_atom": 16.36, "magnetic_order": "antiferromagnetic", "kind_of_order_is_decided_in_this_method": false, "net_moment_μB_per_formula_unit": 0.0, "formation_energy_with_spin_orbit_eV_per_atom": -0.228, "band_gap_with_spin_orbit_eV": 0.0, "states_at_fermi_level_with_spin_orbit_per_eV_per_atom": 0.52, "dimensions_of_bonding": 3, "is_polar": false, "nearest_neighbours_Å": {"Cu–Au": 2.74, "Ti–Au": 2.78}, "neighbours": {"Ti": "10 Au (8 at 2.78 and 2 at 3.05 Å) and 2 Ti at 3.07 Å [cuboctahedron]", "Cu": "10 Au (8 at 2.74 and 2 at 2.97 Å) and 2 Cu at 3.07 Å [cuboctahedron]", "Au1": "4 Cu at 2.74 Å, 7 Au (1 at 2.76, 4 at 2.85 and 2 at 3.07 Å) and 1 Ti at 3.05 Å [cuboctahedron]", "Au2": "4 Ti at 2.78 Å, 7 Au (4 at 2.85, 1 at 2.92 and 2 at 3.07 Å) and 1 Cu at 2.97 Å [cuboctahedron]"}, "lowest_mixture_of_other_formulas": [{"formula": "TiAu4", "space_group": "I4/m", "share_of_atoms": 0.417, "formation_energy_eV_per_atom": -0.305, "structure_is_from": "the Materials Project"}, {"formula": "CuAu", "space_group": "P4/mmm", "share_of_atoms": 0.333, "formation_energy_eV_per_atom": -0.055, "structure_is_from": "the Materials Project"}, {"formula": "TiAu2", "space_group": "Cmcm", "share_of_atoms": 0.25, "formation_energy_eV_per_atom": -0.489, "structure_is_from": "our own calculations"}], "energy_above_that_mixture_meV_per_atom": 57}, "structure": {"cell": {"a": 3.067, "b": 3.608, "c": 8.873}, "sites": [["Ti", "1a", 0, 0, 0], ["Cu", "1h", 0.5, 0.5, 0.5], ["Au", "2q", 0, 0, 0.3443], ["Au", "2t", 0.5, 0.5, 0.1648]], "relaxed_in": "r²SCAN", "before_relaxation": {"source": "a calculated one from the Open Quantum Materials Database", "space_group": "P4/mmm", "cell": {"a": 3.348, "c": 9.021}, "sites": [["Ti", "1a", 0, 0, 0], ["Cu", "1d", 0.5, 0.5, 0.5], ["Au", "2g", 0, 0, 0.3436], ["Au", "2h", 0.5, 0.5, 0.1635]]}}, "notes_on_the_results": {"notes": ["The crystal's relaxation began in space group P4/mmm with 6 atoms in the primitive cell, and didn't keep that symmetry.", "The magnetic order is undecided, since the lowest states are too close to rank with confidence.", "Against the structure on which the magnetic orders were first compared, the lowest one's relaxation strains the crystal by up to 9.4%."]}, "run_times": {"relaxation_and_ground_state": ["The learned potential PET-MAD, first guess at the structure, which DFT may not use (6 atoms): 12 s on 4 vCPUs (AMD EPYC).", "Our DFT code, r²SCAN single point, 11 runs: from 8 s (6 atoms, 324 k-points, light settings) to 34 s (12 atoms, 200 k-points, spin-polarised, light settings) on 4 vCPUs, summing to 3.0 min.", "Our DFT code, r²SCAN single point, 5 runs (spin-polarised): from 19 s (24 atoms, 96 k-points, light settings) to 63 s (24 atoms, 256 k-points) on 16 vCPUs, summing to 2.6 min.", "Our DFT code, r²SCAN relaxation, 5 runs (spin-polarised): from 10 s (6 atoms, 384 k-points, 6 steps) to 1.8 min (24 atoms, 256 k-points, 5 steps) on 16 vCPUs (AMD EPYC), summing to 5.8 min.", "Our DFT code, r²SCAN single point (12 atoms, 192 k-points, spin-polarised, light settings): 32 s on 4 vCPUs (AMD EPYC).", "Our DFT code, r²SCAN single point with band energies (24 atoms, 256 k-points, bands at 140 k-points, spin-polarised): 2.2 min on 16 vCPUs (AMD EPYC).", "Our DFT code, r²SCAN single point with density of states (24 atoms, 72 k-points, 576-point k-mesh for the density of states, spin-polarised): 68 s on 16 vCPUs (AMD EPYC).", "Our DFT code, r²SCAN+SOC single point with density of states (24 atoms, 72 k-points, 576-point k-mesh for the density of states): 4.0 min on 16 vCPUs (AMD EPYC).", "Together these used 4.4 vCPU-hours."]}}